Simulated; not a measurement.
{"formula": "MnSc2TiO6", "space_group": "P2_1/c", "property": "band gap and magnetic moments under pressure", "method": {"name": "r²SCAN+U (U = 1.7 eV on Mn and 1.4 eV on Ti), from cells of slightly less and more volume with the shape and atoms relaxed, at 0 K", "program": "dft", "known_error": "In our tests of r²SCAN on nine mostly stiff crystals without moments, the gap's dE/d ln V was on average 1.0 eV from the measured one and its dE/dP 7 meV per GPa, though a soft crystal's error per GPa can be many times that, and those tests say nothing of a magnet's slopes."}, "notes": ["The remaining notes are on the crystal's structure and ground state.", "In our tests on oxides of divalent Mn or Ni, the gap in r²SCAN with a U was mostly too narrow, by up to 1.8 eV.", "r²SCAN+U can choose the wrong magnetic order, or give one to a crystal that really has none."], "values": {"gap_slope_with_pressure_meV_per_GPa": -41.6, "gap_slope_with_log_volume_eV": 4.86, "least_direct_gap_slope_with_log_volume_eV": 4.78, "log_moment_slope_with_log_volume": 0.1, "hydrostatic_bulk_modulus_GPa": 117}, "structure": {"cell": {"a": 5.129, "b": 5.426, "c": 9.223, "beta": 122.31}, "sites": [["Mn", "2a", 0, 0, 0], ["Sc", "4e", 0.2103, 0.0557, 0.7287], ["Ti", "2d", 0.5, 0, 0.5], ["O", "4e", 0.1364, 0.1745, 0.4507], ["O", "4e", 0.2236, 0.7068, 0.3977], ["O", "4e", 0.4213, 0.0921, 0.2724]], "relaxed_in": "r²SCAN+U (U = 1.7 eV on Mn and 1.4 eV on Ti)", "starting_structure": "a calculated one from the Open Quantum Materials Database"}, "ground_state": {"method": "r²SCAN+U", "program": "dft", "energy_above_hull_meV_per_atom": 74, "band_gap_eV": 2.01, "magnetic_order": "antiferromagnetic"}, "notes_on_the_results": {"notes": ["With 2% less and more volume (steps of 0.02 in ln V), and the shape and atoms relaxed, in the same magnetic order, the pressure changes by +2.60 and −2.07 GPa, which is a bulk modulus of 117 GPa. Each 1% of volume changes a by 0.32%, b by 0.07% and c by 0.48%, and the angles too.", "The r²SCAN+U gap changes by −96 meV when squeezed and by +98 meV when stretched, so dE/d ln V is 4.86 eV and dE/dP is −41.6 meV per GPa.", "The least direct gap changes by −94 meV when squeezed and by +98 meV when stretched, so its dE/d ln V is 4.78 eV and its dE/dP is −40.9 meV per GPa.", "The integral of the spin density's size, which is 0.49 μB per atom, changes by −0.20% when squeezed and by +0.20% when stretched, so d ln m/d ln V is 0.10."]}, "run_times": {"this_property": ["r²SCAN+U relaxation in a fixed cell, 9 runs (40 atoms, 96 k-points, spin-polarised): from 47 s (2 steps) to 3.4 min (5 steps) on 16 vCPUs, summing to 13 min.", "r²SCAN+U single point with band energies, 3 runs (40 atoms, 96 k-points, bands at 35 k-points, spin-polarised): 38 to 47 s each on 16 vCPUs, summing to 2.1 min.", "Together these used 4.1 vCPU-hours."]}}